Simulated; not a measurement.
{"material": "amorphous Ta₁O₂.₁₄N₀.₂₄ on InAlAs₂", "family": "amorphous insulators on silicon, germanium and other cubic channels", "design": {"channel": "InAlAs2", "host": "Ta", "guest": "Ta", "share": 0.5, "nitrogen": 0.1}, "what": "one periodic stack of amorphous Ta₁O₂.₁₄N₀.₂₄ and InAlAs₂(001), with two interfaces", "formula": "Al24In24Ta41As40N11O98", "method": "A stack is periodic, with two abrupt interfaces on InAlAs₂(001), and has no native oxide, interlayer, hydrogen or fixed charge. Both of the channel's faces end in Al and In. The insulator has just enough extra anions to take the electrons of the faces' cut bonds. The channel is an unstrained, ordered cell of eight atoms, and not a random alloy. The insulator was melted and quenched between the faces by the learned potential PET-MAD, with every mass set to 25 u, under restraints that keep the channel whole, its back bonds free of anions, the anions apart and the film unpolarised. Then r²SCAN relaxed it for up to about eight steps at one k-point, with the channel's inner planes held, and lined up the two sides by the potentials at their atoms. The insulator's edges are medians over 6 cells of the glass alone, which PET-MAD quenched and r²SCAN relaxed. They are from PBE0 with 1/ε∞ of exact exchange, in one snapshot of PET-MAD's zero-point and 300 K vibrations. The channel's edges are HSE06's at r²SCAN's lattice, with the valence edge raised as spin–orbit coupling raises r²SCAN's. The code is our DFT code, but for the channel's lattice and spin–orbit shift and the glass's ε∞, which are VASP's.", "check_against_measurements": {"summary": "This method failed its check, against internal photoemission from one group on 12 channels and photoemission from seven groups on silicon. Between channels, a change in the insulator's conduction edge over the channel's valence edge was 0.68 eV off (root mean square), where 0.5 was allowed and predicting no change gives 0.70. A change of insulator was 0.69 eV off for electrons, against 0.64, and 0.87 for holes, against 0.92. Without silica, both were about twice as far off as predicting no change. Against internal photoemission, the conduction edges of insulators other than silica lay 0.5 eV too low on silicon, on average, and 0.5 eV too high on germanium. Barriers for holes were 0.7 eV too high on average, and Al₂O₃'s and HfO₂'s on silicon 0.9 to 2.3 eV too high. Nine of the alloy channels weren't compared, SiGe among them. The channel's gap, which the barrier for electrons subtracts, is unchecked, as are the density, the permittivity and the bonds.", "properties": {}}, "caveats": ["The potential feels no long-range field, and it sets where the ions near the interface end up, and so the interface's dipole. Melting eight pairs again in r²SCAN moved their mean barriers by up to 0.7 eV, and the standard errors leave that out.", "A stack has a gap if r²SCAN gives it over 0.3 eV at its one k-point. The others are averaged in, and the mean is unsound if they are the majority.", "By our own rule, a cell is partly crystallised if its cations' strongest Bragg peak is over half a perfect crystal's. Glassy ones have 0.15 to 0.4 of it, and some lie between.", "The hybrid's gaps of these glasses can miss those of real films by about 2 eV either way. Silica's is 9.9 eV against a measured 8.9 (Afanas'ev and Stesmans, 2000)."], "this_stack": {"electron_barrier_ev": 0.994, "hole_barrier_ev": 2.427, "r2scan_gap_at_one_k_point_ev": 1.877}, "mean_of_all_stacks": {"electron_barrier_ev": 0.76, "hole_barrier_ev": 2.661, "percent_with_a_gap": 100.0}, "partly_crystallised": false, "strongest_bragg_peak_of_the_cations": 0.209, "mean_atom_of_the_channel_faces": {"bonds_to_insulator_anions": 2.125, "bonds_to_insulator_cations": 0.188, "bonds_along_the_face": 0.0, "share_with_under_four_bonds": 0.062}, "largest_force_left_ev_angstrom": 0.128, "quench_ps": 13.8, "structure_from_learned_potential": {"lattice_angstrom": [[11.771, 0.0, 0.0], [0.0, 11.771, 0.0], [0.0, 0.0, 33.419]], "sites_fractional": [["Al", 0.0114, 0.0327, 0.4338], ["In", 0.2398, 0.2555, 0.4373], ["Al", 0.0191, 0.5259, 0.4483], ["In", 0.1949, 0.7403, 0.446], ["Al", 0.5375, 0.0384, 0.4438], ["In", 0.7469, 0.236, 0.4264], ["Al", 0.526, 0.5481, 0.4349], ["In", 0.737, 0.7488, 0.4444], ["As", 0.1034, 0.3829, 0.3976], ["As", 0.3954, 0.1372, 0.3993], ["As", 0.115, 0.8861, 0.3947], ["As", 0.3782, 0.6502, 0.3977], ["As", 0.6172, 0.3908, 0.395], ["As", 0.8927, 0.1282, 0.3852], ["As", 0.6173, 0.8865, 0.3991], ["As", 0.8907, 0.637, 0.4013], ["Al", 0.0081, 0.2597, 0.3492], ["In", 0.261, 0.007, 0.3533], ["Al", 0.0011, 0.753, 0.3529], ["In", 0.2538, 0.5063, 0.3554], ["Al", 0.5041, 0.2594, 0.3522], ["In", 0.7486, 0.9948, 0.3504], ["Al", 0.5012, 0.7584, 0.3536], ["In", 0.7614, 0.5108, 0.3531], ["As", 0.1142, 0.125, 0.3082], ["As", 0.3858, 0.375, 0.3082], ["As", 0.1142, 0.625, 0.3082], ["As", 0.3858, 0.875, 0.3082], ["As", 0.6142, 0.125, 0.3082], ["As", 0.8858, 0.375, 0.3082], ["As", 0.6142, 0.625, 0.3082], ["As", 0.8858, 0.875, 0.3082], ["Al", 0.0, 0.0, 0.2642], ["In", 0.25, 0.25, 0.2642], ["Al", 0.0, 0.5, 0.2642], ["In", 0.25, 0.75, 0.2642], ["Al", 0.5, 0.0, 0.2642], ["In", 0.75, 0.25, 0.2642], ["Al", 0.5, 0.5, 0.2642], ["In", 0.75, 0.75, 0.2642], ["As", 0.1142, 0.375, 0.2201], ["As", 0.3858, 0.125, 0.2201], ["As", 0.1142, 0.875, 0.2201], ["As", 0.3858, 0.625, 0.2201], ["As", 0.6142, 0.375, 0.2201], ["As", 0.8858, 0.125, 0.2201], ["As", 0.6142, 0.875, 0.2201], ["As", 0.8858, 0.625, 0.2201], ["Al", 0.0, 0.25, 0.1761], ["In", 0.25, 0.0, 0.1761], ["Al", 0.0, 0.75, 0.1761], ["In", 0.25, 0.5, 0.1761], ["Al", 0.5, 0.25, 0.1761], ["In", 0.75, 0.0, 0.1761], ["Al", 0.5, 0.75, 0.1761], ["In", 0.75, 0.5, 0.1761], ["As", 0.1142, 0.125, 0.1321], ["As", 0.3858, 0.375, 0.1321], ["As", 0.1142, 0.625, 0.1321], ["As", 0.3858, 0.875, 0.1321], ["As", 0.6142, 0.125, 0.1321], ["As", 0.8858, 0.375, 0.1321], ["As", 0.6142, 0.625, 0.1321], ["As", 0.8858, 0.875, 0.1321], ["Al", 0.9905, 0.0091, 0.0867], ["In", 0.2428, 0.2553, 0.0883], ["Al", 0.9954, 0.5038, 0.0919], ["In", 0.2508, 0.7477, 0.0875], ["Al", 0.495, 0.0081, 0.0902], ["In", 0.7427, 0.256, 0.0867], ["Al", 0.4965, 0.5025, 0.0867], ["In", 0.7406, 0.7613, 0.089], ["As", 0.0964, 0.38, 0.0471], ["As", 0.3845, 0.1328, 0.0473], ["As", 0.1009, 0.8725, 0.0449], ["As", 0.3948, 0.6374, 0.0408], ["As", 0.5951, 0.3663, 0.0423], ["As", 0.8708, 0.1293, 0.0392], ["As", 0.6015, 0.8852, 0.0466], ["As", 0.8774, 0.6241, 0.0516], ["Al", 0.9634, 0.283, 0.9994], ["In", 0.2682, 0.975, 0.0118], ["Al", 0.9797, 0.7435, 0.0048], ["In", 0.2342, 0.5154, 0.0116], ["Al", 0.4493, 0.2377, 0.984], ["In", 0.7072, 0.0165, 0.995], ["Al", 0.5248, 0.7756, 0.9857], ["In", 0.7354, 0.5067, 0.009], ["O", 0.6973, 0.5858, 0.7282], ["O", 0.7951, 0.8957, 0.6694], ["Ta", 0.7457, 0.7392, 0.9501], ["O", 0.8704, 0.8047, 0.975], ["Ta", 0.8771, 0.3469, 0.5099], ["O", 0.8074, 0.1827, 0.5368], ["N", 0.0176, 0.0237, 0.5385], ["N", 0.2624, 0.0421, 0.9508], ["O", 0.8212, 0.129, 0.6885], ["O", 0.9893, 0.2956, 0.5489], ["O", 0.3082, 0.2612, 0.9677], ["O", 0.8933, 0.2664, 0.4648], ["Ta", 0.9309, 0.1345, 0.5718], ["O", 0.8119, 0.4356, 0.7723], ["O", 0.129, 0.5819, 0.6803], ["O", 0.6321, 0.0278, 0.7081], ["O", 0.1077, 0.3422, 0.6608], ["O", 0.5448, 0.0638, 0.8056], ["Ta", 0.4252, 0.8847, 0.5263], ["N", 0.7947, 0.7921, 0.5038], ["Ta", 0.1991, 0.1112, 0.7759], ["O", 0.3035, 0.744, 0.8481], ["O", 0.2126, 0.353, 0.5809], ["O", 0.2381, 0.7084, 0.9262], ["O", 0.2682, 0.6864, 0.7634], ["O", 0.3835, 0.524, 0.8996], ["Ta", 0.372, 0.4016, 0.7756], ["Ta", 0.3774, 0.6916, 0.9013], ["O", 0.3996, 0.5421, 0.802], ["O", 0.8023, 0.3082, 0.8961], ["Ta", 0.1587, 0.5944, 0.7346], ["Ta", 0.1653, 0.0486, 0.5147], ["O", 0.4448, 0.0398, 0.6486], ["N", 0.0737, 0.1307, 0.8092], ["O", 0.4218, 0.9778, 0.5717], ["O", 0.7406, 0.8086, 0.5946], ["O", 0.9191, 0.9701, 0.4671], ["Ta", 0.4571, 0.5794, 0.5208], ["O", 0.75, 0.0551, 0.7691], ["Ta", 0.7046, 0.7323, 0.5473], ["O", 0.2602, 0.2681, 0.7576], ["O", 0.3797, 0.7211, 0.5179], ["O", 0.2731, 0.3274, 0.4922], ["Ta", 0.6689, 0.4175, 0.7363], ["O", 0.6213, 0.1596, 0.8681], ["Ta", 0.6781, 0.7044, 0.764], ["O", 0.7459, 0.7252, 0.8178], ["O", 0.3354, 0.2392, 0.6739], ["Ta", 0.4671, 0.1604, 0.842], ["N", 0.1684, 0.1264, 0.7098], ["O", 0.1742, 0.5602, 0.871], ["O", 0.4787, 0.6938, 0.9433], ["Ta", 0.3426, 0.07, 0.6896], ["Ta", 0.1021, 0.9272, 0.7087], ["O", 0.1758, 0.958, 0.7614], ["O", 0.4004, 0.862, 0.8983], ["O", 0.9449, 0.887, 0.8502], ["O", 0.067, 0.2215, 0.9694], ["O", 0.2486, 0.1575, 0.5389], ["Ta", 0.8641, 0.4452, 0.9192], ["Ta", 0.3878, 0.7061, 0.8001], ["O", 0.6068, 0.642, 0.4626], ["O", 0.451, 0.295, 0.8785], ["O", 0.7156, 0.3628, 0.5119], ["Ta", 0.1134, 0.5951, 0.9272], ["O", 0.4489, 0.4926, 0.4752], ["O", 0.5241, 0.7291, 0.767], ["O", 0.6265, 0.488, 0.891], ["O", 0.0066, 0.3914, 0.829], ["N", 0.0148, 0.4562, 0.9096], ["O", 0.003, 0.4816, 0.5935], ["Ta", 0.3389, 0.3126, 0.5414], ["O", 0.8729, 0.091, 0.8604], ["O", 0.6364, 0.5463, 0.8025], ["Ta", 0.2077, 0.2812, 0.7009], ["O", 0.9567, 0.9733, 0.7277], ["Ta", 0.6001, 0.109, 0.7552], ["Ta", 0.3268, 0.9294, 0.8485], ["Ta", 0.6575, 0.6085, 0.8511], ["Ta", 0.8971, 0.7405, 0.8574], ["Ta", 0.4104, 0.9994, 0.9368], ["O", 0.2603, 0.9337, 0.6861], ["N", 0.4007, 0.0583, 0.8805], ["O", 0.8283, 0.5321, 0.857], ["Ta", 0.9432, 0.871, 0.5113], ["O", 0.5126, 0.3571, 0.959], ["O", 0.9407, 0.4815, 0.4903], ["N", 0.0334, 0.8856, 0.6541], ["O", 0.1464, 0.5842, 0.4596], ["O", 0.4064, 0.2241, 0.5899], ["O", 0.2056, 0.2973, 0.8938], ["O", 0.9863, 0.6957, 0.8994], ["Ta", 0.7555, 0.2367, 0.655], ["O", 0.2066, 0.4907, 0.9525], ["O", 0.1056, 0.7637, 0.7166], ["O", 0.5127, 0.6797, 0.8546], ["O", 0.0374, 0.5312, 0.7617], ["N", 0.637, 0.142, 0.4662], ["O", 0.7579, 0.0859, 0.9404], ["O", 0.6401, 0.8607, 0.9547], ["Ta", 0.7621, 0.1558, 0.8916], ["Ta", 0.0743, 0.3355, 0.6035], ["O", 0.4455, 0.2827, 0.8025], ["Ta", 0.19, 0.192, 0.9376], ["O", 0.5938, 0.6045, 0.5472], ["O", 0.3802, 0.4738, 0.5519], ["O", 0.6245, 0.1776, 0.63], ["Ta", 0.9606, 0.6354, 0.5844], ["O", 0.43, 0.0871, 0.7345], ["O", 0.4649, 0.9669, 0.4818], ["Ta", 0.7936, 0.9851, 0.7194], ["O", 0.4, 0.8753, 0.8026], ["O", 0.8697, 0.3732, 0.973], ["O", 0.8616, 0.0185, 0.602], ["O", 0.0599, 0.1732, 0.6048], ["O", 0.9597, 0.6612, 0.8135], ["Ta", 0.8756, 0.8677, 0.6239], ["O", 0.1701, 0.9383, 0.8521], ["O", 0.2541, 0.4617, 0.732], ["O", 0.2573, 0.9202, 0.5143], ["O", 0.1211, 0.6856, 0.6028], ["O", 0.7455, 0.8309, 0.7421], ["O", 0.2444, 0.3976, 0.8179], ["O", 0.1286, 0.0998, 0.4611], ["O", 0.4143, 0.8848, 0.9804], ["O", 0.8631, 0.2636, 0.6153], ["O", 0.0853, 0.1068, 0.8984], ["O", 0.5018, 0.4266, 0.741], ["N", 0.9208, 0.688, 0.637], ["O", 0.8195, 0.6119, 0.5601], ["Ta", 0.146, 0.4099, 0.8598], ["O", 0.952, 0.8048, 0.5676], ["O", 0.7497, 0.7296, 0.8913], ["O", 0.7993, 0.5741, 0.9474], ["Ta", 0.4925, 0.4154, 0.9083], ["Ta", 0.4995, 0.1062, 0.5995], ["O", 0.6044, 0.0994, 0.5555], ["Ta", 0.9191, 0.5021, 0.8048], ["O", 0.6428, 0.2602, 0.7566], ["Ta", 0.0333, 0.0371, 0.8527], ["O", 0.0599, 0.7931, 0.4906], ["O", 0.5704, 0.8266, 0.5381], ["O", 0.4913, 0.278, 0.5216], ["O", 0.5069, 0.1111, 0.9616], ["Ta", 0.0736, 0.7226, 0.6538], ["N", 0.7146, 0.3665, 0.6867], ["O", 0.6515, 0.6734, 0.9909], ["Ta", 0.64, 0.2122, 0.5168], ["O", 0.3189, 0.088, 0.8139], ["O", 0.0634, 0.6511, 0.9783]]}, "structure_after_r2scan": {"lattice_angstrom": [[11.771, 0.0, 0.0], [0.0, 11.771, 0.0], [0.0, 0.0, 33.419]], "sites_fractional": [["Al", 0.0115, 0.0202, 0.433], ["In", 0.2389, 0.2448, 0.437], ["Al", 0.0217, 0.5154, 0.4469], ["In", 0.2046, 0.7317, 0.4469], ["Al", 0.5393, 0.0254, 0.442], ["In", 0.7518, 0.2267, 0.4255], ["Al", 0.5211, 0.5308, 0.4319], ["In", 0.7295, 0.7323, 0.4445], ["As", 0.1049, 0.3743, 0.397], ["As", 0.396, 0.1305, 0.3992], ["As", 0.1179, 0.875, 0.395], ["As", 0.3779, 0.6446, 0.397], ["As", 0.6212, 0.3806, 0.394], ["As", 0.8948, 0.1184, 0.3841], ["As", 0.6165, 0.8739, 0.3982], ["As", 0.8895, 0.6297, 0.4015], ["Al", 0.0051, 0.2557, 0.3489], ["In", 0.2579, 0.0031, 0.3536], ["Al", 0.9986, 0.7497, 0.3531], ["In", 0.2513, 0.5025, 0.3551], ["Al", 0.502, 0.2549, 0.3519], ["In", 0.7448, 0.9896, 0.3501], ["Al", 0.4985, 0.7538, 0.3524], ["In", 0.7603, 0.508, 0.3526], ["As", 0.1142, 0.125, 0.3082], ["As", 0.3858, 0.375, 0.3082], ["As", 0.1142, 0.625, 0.3082], ["As", 0.3858, 0.875, 0.3082], ["As", 0.6142, 0.125, 0.3082], ["As", 0.8858, 0.375, 0.3082], ["As", 0.6142, 0.625, 0.3082], ["As", 0.8858, 0.875, 0.3082], ["Al", 0.0, 0.0, 0.2642], ["In", 0.25, 0.25, 0.2642], ["Al", 0.0, 0.5, 0.2642], ["In", 0.25, 0.75, 0.2642], ["Al", 0.5, 0.0, 0.2642], ["In", 0.75, 0.25, 0.2642], ["Al", 0.5, 0.5, 0.2642], ["In", 0.75, 0.75, 0.2642], ["As", 0.1142, 0.375, 0.2201], ["As", 0.3858, 0.125, 0.2201], ["As", 0.1142, 0.875, 0.2201], ["As", 0.3858, 0.625, 0.2201], ["As", 0.6142, 0.375, 0.2201], ["As", 0.8858, 0.125, 0.2201], ["As", 0.6142, 0.875, 0.2201], ["As", 0.8858, 0.625, 0.2201], ["Al", 0.0, 0.25, 0.1761], ["In", 0.25, 0.0, 0.1761], ["Al", 0.0, 0.75, 0.1761], ["In", 0.25, 0.5, 0.1761], ["Al", 0.5, 0.25, 0.1761], ["In", 0.75, 0.0, 0.1761], ["Al", 0.5, 0.75, 0.1761], ["In", 0.75, 0.5, 0.1761], ["As", 0.1142, 0.125, 0.1321], ["As", 0.3858, 0.375, 0.1321], ["As", 0.1142, 0.625, 0.1321], ["As", 0.3858, 0.875, 0.1321], ["As", 0.6142, 0.125, 0.1321], ["As", 0.8858, 0.375, 0.1321], ["As", 0.6142, 0.625, 0.1321], ["As", 0.8858, 0.875, 0.1321], ["Al", 0.9991, 0.9995, 0.0879], ["In", 0.2514, 0.2472, 0.089], ["Al", 0.9995, 0.5007, 0.091], ["In", 0.2532, 0.7419, 0.0867], ["Al", 0.503, 0.0021, 0.0877], ["In", 0.7433, 0.2545, 0.0875], ["Al", 0.5, 0.4984, 0.0869], ["In", 0.7426, 0.7579, 0.0892], ["As", 0.1076, 0.3733, 0.0483], ["As", 0.3879, 0.1264, 0.0443], ["As", 0.0984, 0.861, 0.0424], ["As", 0.3982, 0.6303, 0.0395], ["As", 0.594, 0.359, 0.0423], ["As", 0.8796, 0.1204, 0.0441], ["As", 0.6051, 0.8725, 0.0421], ["As", 0.8805, 0.6229, 0.05], ["Al", 0.9797, 0.2644, 0.0051], ["In", 0.2658, 0.9671, 0.0106], ["Al", 0.9669, 0.7431, 0.9999], ["In", 0.2497, 0.4951, 0.0086], ["Al", 0.4351, 0.2175, 0.9775], ["In", 0.7494, 0.9871, 0.9991], ["Al", 0.5153, 0.7553, 0.9811], ["In", 0.726, 0.5091, 0.0132], ["O", 0.6789, 0.5556, 0.7221], ["O", 0.7945, 0.8703, 0.6653], ["Ta", 0.7353, 0.7205, 0.9453], ["O", 0.8489, 0.8061, 0.973], ["Ta", 0.8827, 0.3293, 0.5086], ["O", 0.8121, 0.1624, 0.5351], ["N", 0.0235, 0.0045, 0.5363], ["N", 0.2523, 0.0206, 0.948], ["O", 0.8212, 0.0992, 0.6877], ["O", 0.9941, 0.2751, 0.5477], ["O", 0.2951, 0.2452, 0.9624], ["O", 0.9012, 0.2478, 0.4639], ["Ta", 0.9355, 0.113, 0.5699], ["O", 0.8016, 0.4085, 0.7652], ["O", 0.1517, 0.5646, 0.6734], ["O", 0.6282, 0.0021, 0.7047], ["O", 0.1043, 0.3173, 0.6592], ["O", 0.5382, 0.0365, 0.8039], ["Ta", 0.4316, 0.8605, 0.5227], ["N", 0.7952, 0.7731, 0.5023], ["Ta", 0.1886, 0.082, 0.7748], ["O", 0.29, 0.717, 0.844], ["O", 0.2218, 0.3305, 0.5803], ["O", 0.2252, 0.6845, 0.9213], ["O", 0.2606, 0.6543, 0.7605], ["O", 0.3715, 0.4978, 0.8968], ["Ta", 0.3615, 0.3727, 0.7728], ["Ta", 0.3659, 0.666, 0.8979], ["O", 0.3928, 0.5123, 0.7987], ["O", 0.7842, 0.2861, 0.903], ["Ta", 0.1556, 0.5685, 0.7288], ["Ta", 0.1727, 0.0269, 0.5121], ["O", 0.4397, 0.0128, 0.6455], ["N", 0.064, 0.1062, 0.8082], ["O", 0.4226, 0.9495, 0.569], ["O", 0.7427, 0.7784, 0.5943], ["O", 0.9172, 0.9569, 0.4656], ["Ta", 0.4692, 0.5608, 0.5153], ["O", 0.7426, 0.0199, 0.767], ["Ta", 0.7108, 0.7062, 0.5462], ["O", 0.2503, 0.2354, 0.756], ["O", 0.3838, 0.698, 0.5134], ["O", 0.2735, 0.3123, 0.4923], ["Ta", 0.6581, 0.3884, 0.7316], ["O", 0.614, 0.1323, 0.8675], ["Ta", 0.6604, 0.6747, 0.7583], ["O", 0.7235, 0.7108, 0.8121], ["O", 0.3267, 0.2074, 0.673], ["Ta", 0.4624, 0.1339, 0.8402], ["N", 0.1569, 0.0935, 0.7084], ["O", 0.1615, 0.5334, 0.8677], ["O", 0.4593, 0.6669, 0.9418], ["Ta", 0.3399, 0.0401, 0.6867], ["Ta", 0.0986, 0.9049, 0.7076], ["O", 0.1659, 0.9271, 0.7609], ["O", 0.3873, 0.836, 0.8946], ["O", 0.9279, 0.8665, 0.8434], ["O", 0.0613, 0.1929, 0.9703], ["O", 0.2585, 0.1351, 0.5351], ["Ta", 0.8583, 0.412, 0.9288], ["Ta", 0.3797, 0.678, 0.7976], ["O", 0.597, 0.6212, 0.464], ["O", 0.4448, 0.2702, 0.8762], ["O", 0.7207, 0.3423, 0.5093], ["Ta", 0.0963, 0.5771, 0.9229], ["O", 0.4436, 0.4705, 0.4706], ["O", 0.5075, 0.7036, 0.7601], ["O", 0.6164, 0.4673, 0.8859], ["O", 0.9948, 0.3752, 0.8228], ["N", 0.9985, 0.4341, 0.9072], ["O", 0.0128, 0.4606, 0.5905], ["Ta", 0.3475, 0.2955, 0.5398], ["O", 0.8643, 0.0748, 0.8621], ["O", 0.6245, 0.5266, 0.7968], ["Ta", 0.198, 0.2495, 0.6995], ["O", 0.9493, 0.9399, 0.7252], ["Ta", 0.5966, 0.0796, 0.7533], ["Ta", 0.314, 0.9012, 0.8449], ["Ta", 0.6496, 0.586, 0.8462], ["Ta", 0.8833, 0.716, 0.8476], ["Ta", 0.3997, 0.9757, 0.9334], ["O", 0.2567, 0.9038, 0.6845], ["N", 0.3907, 0.0306, 0.8766], ["O", 0.815, 0.5236, 0.843], ["Ta", 0.9432, 0.8564, 0.509], ["O", 0.5026, 0.3405, 0.9568], ["O", 0.9454, 0.4642, 0.4886], ["N", 0.0358, 0.8641, 0.6506], ["O", 0.1486, 0.5754, 0.4576], ["O", 0.4152, 0.1994, 0.5873], ["O", 0.1857, 0.2712, 0.8901], ["O", 0.9794, 0.6701, 0.887], ["Ta", 0.7561, 0.203, 0.6529], ["O", 0.1844, 0.4781, 0.953], ["O", 0.1004, 0.7374, 0.7128], ["O", 0.4992, 0.6549, 0.8501], ["O", 0.0257, 0.5073, 0.7515], ["N", 0.6426, 0.1263, 0.4633], ["O", 0.7513, 0.0559, 0.9416], ["O", 0.6212, 0.8272, 0.9453], ["Ta", 0.7516, 0.1317, 0.894], ["Ta", 0.0813, 0.3136, 0.6013], ["O", 0.4341, 0.2532, 0.8001], ["Ta", 0.1765, 0.1677, 0.9347], ["O", 0.6033, 0.5794, 0.5451], ["O", 0.3942, 0.4534, 0.548], ["O", 0.6288, 0.1401, 0.6274], ["Ta", 0.9723, 0.6141, 0.5805], ["O", 0.4268, 0.0541, 0.7316], ["O", 0.4719, 0.9482, 0.4795], ["Ta", 0.7855, 0.9515, 0.7163], ["O", 0.3891, 0.8468, 0.7991], ["O", 0.8817, 0.3531, 0.9803], ["O", 0.8649, 0.9942, 0.5987], ["O", 0.0669, 0.1513, 0.602], ["O", 0.9432, 0.6462, 0.8011], ["Ta", 0.8809, 0.8442, 0.6207], ["O", 0.1571, 0.9121, 0.8498], ["O", 0.2451, 0.4276, 0.729], ["O", 0.2624, 0.8961, 0.5082], ["O", 0.1273, 0.6707, 0.5976], ["O", 0.7329, 0.799, 0.7358], ["O", 0.2329, 0.372, 0.8148], ["O", 0.1312, 0.0852, 0.4601], ["O", 0.4081, 0.8663, 0.9778], ["O", 0.8653, 0.2352, 0.6143], ["O", 0.0731, 0.0773, 0.8974], ["O", 0.4901, 0.3916, 0.7373], ["N", 0.9308, 0.6638, 0.633], ["O", 0.8309, 0.5896, 0.5558], ["Ta", 0.1305, 0.3852, 0.8557], ["O", 0.9526, 0.7875, 0.5651], ["O", 0.7428, 0.7007, 0.8866], ["O", 0.7886, 0.5505, 0.9468], ["Ta", 0.4847, 0.3934, 0.9052], ["Ta", 0.5023, 0.0769, 0.5963], ["O", 0.6036, 0.0757, 0.5513], ["Ta", 0.9094, 0.4826, 0.7958], ["O", 0.6377, 0.2307, 0.7541], ["Ta", 0.0199, 0.0107, 0.8511], ["O", 0.0593, 0.7795, 0.4883], ["O", 0.5749, 0.8012, 0.5351], ["O", 0.4955, 0.2564, 0.5182], ["O", 0.4896, 0.0952, 0.9539], ["Ta", 0.0814, 0.704, 0.6497], ["N", 0.706, 0.3333, 0.6829], ["O", 0.6418, 0.6567, 0.987], ["Ta", 0.6453, 0.1919, 0.5145], ["O", 0.3103, 0.0584, 0.8113], ["O", 0.0321, 0.6535, 0.967]]}, "definitions": "The barrier for holes is the channel's valence edge less the insulator's, and that for electrons is the insulator's conduction edge less the channel's. By our own rule, the glass's valence edge passes over one filled level for every 20 anions, which in oxides usually puts it 0.2 to 0.7 eV under the highest, and with nitrogen can put it further. Its conduction edge passes over up to as many empty levels that are spread over fewer than ten atoms.", "run_times": ["r²SCAN and HSE06 on the channel's crystal in our DFT code (8 atoms): 322 s on 16 vCPUs (Intel Xeon).", "melt, quench and vibrations of the glass with PET-MAD, 6 runs (98 atoms): 808 to 2,066 s each on 4 vCPUs (AMD EPYC, Intel Xeon).", "r²SCAN relaxation of the glass in our DFT code, 6 runs (98 atoms): 106 to 384 s each on 16 vCPUs (AMD EPYC).", "levels of the glass in our DFT code, once with HSE06 and twice with dielectric-dependent PBE0, 6 runs (98 atoms): 179 to 394 s each on 16 vCPUs (AMD EPYC).", "melt and quench of the insulator on the channel with PET-MAD, 10 runs (238 atoms): 476 to 2,633 s each on 16 vCPUs (AMD EPYC, Intel Xeon).", "r²SCAN relaxation of the stack in our DFT code, 10 runs (238 atoms): 309 to 693 s each on 16 vCPUs (AMD EPYC, Intel Xeon)."]}